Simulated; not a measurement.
{"formula": "Sb2Se3", "space_group": "Fdd2", "property": "Seebeck coefficient against doping and temperature", "of": {"carriers": "electrons"}, "method": {"name": "Boltzmann equation at a constant relaxation time, on HSE06's bands with spin–orbit coupling, as our own script fitted them to its levels and r²SCAN's", "program": "The DFT code and BoltzTraP2 26.3.1", "known_error": "In our tests on 16 doped crystals with gaps under 1 eV in r²SCAN, it missed 66 measured coefficients by 20 μV/K in the median, and nine in ten by under 70."}, "notes": ["BoltzTraP2 interpolated the bands from 561 k-points that symmetry leaves distinct, and misses further points near the edges by about 5 meV.", "The undoped values hang on the gap, and the coefficient above all on the assumption that electrons and holes have the same relaxation time. At 300 K they hold only for a perfect crystal, since a real one's defects can outnumber so few carriers.", "Each mass is that of one parabolic band with as many electrons and the same conductivity or Seebeck coefficient. Those are of the electrons alone, and count the undoped crystal's own among them.", "The values without an axis are for grains of all orientations side by side.", "While one sign of carrier conducts, the coefficient depends on how the relaxation time changes with energy, and not on its length. The second set of values has scattering in proportion to the density of states, which in doped crystals missed measurements by more, nearly always falling short, and sometimes had the wrong sign.", "Doping only moves the Fermi level in the static crystal's bands, which is crude at 10²¹ per cm³. Phonon drag and polarons are left out, and whether the crystal can be so doped or so heated isn't calculated.", "The remaining notes are on the crystal's structure and ground state.", "The ground state's two gaps alone don't show whether spin–orbit coupling has inverted the bands.", "With spin–orbit coupling a gap in r²SCAN+rVV10 is usually too narrow, unless the bands are inverted, so it needn't be nearer the real one than the gap without."], "caution": "The crystal's structure or ground state is in some doubt; see the notes after the results.", "values": {"net_doping_per_cm3": [1e+18, 1e+19, 1e+20, 1e+21], "seebeck_coefficient_microvolt_per_K": {"300 K": [-306, -137, -82, -32], "600 K": [-338, -264, -150, -63], "900 K": [-86, -274, -206, -88]}, "seebeck_coefficient_with_scattering_by_density_of_states_microvolt_per_K": {"300 K": [-236, -69, -4, 1], "600 K": [-290, -148, -29, -8], "900 K": [-159, -184, -70, -20]}, "seebeck_coefficient_by_axis_microvolt_per_K": {"a": {"300 K": [-316, -155, -103, -37], "600 K": [-394, -307, -180, -74], "900 K": [-168, -333, -238, -102]}, "b": {"300 K": [-305, -134, -76, -31], "600 K": [-330, -254, -141, -59], "900 K": [-78, -263, -197, -82]}, "c": {"300 K": [-298, -134, -79, -25], "600 K": [-281, -257, -138, -53], "900 K": [53, -210, -188, -80]}}, "conductivity_over_relaxation_time_1e18_per_ohm_m_s": {"300 K": [0.2, 1.7, 11, 78], "600 K": [0.18, 1.3, 10, 74], "900 K": [0.79, 1.4, 9.5, 70]}, "conductivity_over_relaxation_time_by_axis_1e18_per_ohm_m_s": {"a": {"300 K": [0.079, 0.72, 6.5, 67], "600 K": [0.086, 0.69, 6.8, 66], "900 K": [0.44, 0.83, 6.8, 63]}, "b": {"300 K": [0.48, 4.2, 23, 160], "600 K": [0.42, 3.1, 22, 150], "900 K": [1.8, 3.0, 20, 140]}, "c": {"300 K": [0.035, 0.29, 1.8, 9.6], "600 K": [0.032, 0.23, 1.7, 9.3], "900 K": [0.16, 0.23, 1.5, 8.9]}}, "undoped_seebeck_coefficient_microvolt_per_K": {"300 K": -61, "600 K": -35, "900 K": -41}, "undoped_seebeck_coefficient_with_scattering_by_density_of_states_microvolt_per_K": {"300 K": -312, "600 K": -194, "900 K": -143}, "undoped_seebeck_coefficient_by_axis_microvolt_per_K": {"a": {"300 K": -159, "600 K": -110, "900 K": -123}, "b": {"300 K": -58, "600 K": -33, "900 K": -34}, "c": {"300 K": 76, "600 K": 105, "900 K": 100}}, "undoped_conductivity_over_relaxation_time_1e18_per_ohm_m_s": {"300 K": 0.00075, "600 K": 0.1, "900 K": 0.77}, "undoped_conductivity_over_relaxation_time_by_axis_1e18_per_ohm_m_s": {"a": {"300 K": 0.00027, "600 K": 0.046, "900 K": 0.43}, "b": {"300 K": 0.0018, "600 K": 0.24, "900 K": 1.7}, "c": {"300 K": 0.00016, "600 K": 0.022, "900 K": 0.16}}, "undoped_carriers_of_each_sign_per_cm3": {"300 K": 2100000000000000.0, "600 K": 4.1e+17, "900 K": 4.1e+18}, "fermi_level_above_the_conduction_band_bottom_eV": {"300 K": [-0.02, 0.06, 0.2, 0.47], "600 K": [-0.12, 0.0, 0.17, 0.46], "900 K": [-0.15, -0.07, 0.13, 0.44]}, "conductivity_mass_in_electron_masses": {"300 K": [0.14, 0.16, 0.27, 0.36], "600 K": [0.2, 0.21, 0.28, 0.38], "900 K": [0.25, 0.26, 0.3, 0.4]}, "seebeck_mass_in_electron_masses": {"300 K": [0.23, 0.25, 0.61, 1.1], "600 K": [0.35, 0.38, 0.65, 1.1], "900 K": [0.55, 0.57, 0.73, 1.0]}, "highest_power_factor_over_relaxation_time_1e10_W_per_m_K2_s": {"300 K": 9.6, "600 K": 33, "900 K": 59}, "doping_at_that_power_factor_per_cm3": {"300 K": 5e+20, "600 K": 5e+20, "900 K": 5e+20}, "seebeck_coefficient_at_that_power_factor_microvolt_per_K": {"300 K": -45, "600 K": -86, "900 K": -118}, "with_a_coefficient_of_at_least_100_microvolt_per_K": {"highest_power_factor_over_relaxation_time_1e10_W_per_m_K2_s": {"300 K": 3.3, "600 K": 32}, "doping_at_that_power_factor_per_cm3": {"300 K": 2e+19, "600 K": 4e+20}, "seebeck_coefficient_at_that_power_factor_microvolt_per_K": {"300 K": -100, "600 K": -101}}, "gap_of_these_bands_eV": 0.39}, "structure": {"cell": {"a": 12.58, "b": 13.102, "c": 6.902}, "sites": [["Sb", "16b", 0.1213, 0.1967, 0], ["Se", "8a", 0, 0, 0.0743], ["Se", "16b", 0.0502, 0.1352, 0.6148]], "relaxed_in": "r²SCAN+rVV10", "starting_structure": "a calculated one from the Alexandria database"}, "ground_state": {"method": "r²SCAN+rVV10", "program": "dft", "energy_above_hull_meV_per_atom": 107, "magnetic_order": "none"}, "notes_on_the_results": {"notes": ["The bands are r²SCAN's, corrected by a fit to HSE06's own levels at 38 k-points. Near the edges the fit misses a point that is left out of it by about 3 meV, on average.", "The bands have a gap of 0.39 eV, against a gap of 0.19 eV in r²SCAN with spin–orbit coupling.", "Within 0.3 eV of their bottom, the conduction bands have minima at a point near k = (0, 0.89, 0) (2 valleys, in one spin–orbit branch) and at a point near k = (0.15, 0.88, 0.01) (2 valleys, in one spin–orbit branch, 0.17 eV higher). Here k is in the reciprocal axes of the conventional cell. Valleys with a barrier of under 15 meV between them count as one. Where the coupling parts the spins, a valley that is named for a point may lie beside it.", "The undoped crystal's own electrons and holes change the coefficient by 10 μV/K or more up to 10¹⁸ per cm³ at 600 K and up to 10¹⁹ at 900 K, and the second set's often at heavier doping and lower temperature too. Those values hang on the gap, and on giving electrons and holes the same relaxation time.", "The highest power factor is sought among the dopings of 10¹⁷ to 10²¹ per cm³ that give the coefficient the carriers' own sign, and leave the Fermi level within 0.5 eV of the gap. At 300 and 600 K its coefficient is under 100 μV/K in size, so the carriers' own conduction of heat would leave a poor thermoelectric.", "The remaining notes are on the crystal's structure and ground state.", "The crystal lies 107 meV per atom above another structure of this formula, a measured one (COD 1537807) in space group Pnma, whose strongest bonds, judged by their lengths, form chains.", "In r²SCAN+rVV10, a gap as narrow as this crystal's is often half the real one, or less."]}, "run_times": {"this_property": ["r²SCAN single point, 2 runs (10 atoms): 10 s (32 k-points) and 27 s (160 k-points) on 4 vCPUs (AMD EPYC).", "r²SCAN single point with band energies, 2 runs (10 atoms, 96 k-points): 14 s (bands at 67 k-points) and 24 s (bands at 96 k-points) on 16 vCPUs (AMD EPYC).", "r²SCAN single point with band energies, 3 runs (10 atoms, 96 k-points): from 28 s (bands at 29 k-points) to 34 s (bands at 51 k-points) on 4 vCPUs (AMD EPYC), summing to 91 s.", "r²SCAN+SOC single point with band energies, 11 runs (10 atoms, 96 k-points): from 13 s (bands at 13 k-points) to 87 s (bands at 83 k-points) on 16 vCPUs, summing to 7.1 min.", "Gaussian-process model of a hybrid's correction to the bands, 3 runs: 4 s each on 4 vCPUs (AMD EPYC), summing to 12 s.", "HSE06+SOC single point with band energies, 4 runs (10 atoms, 3×3×3 k-mesh, light settings): from 2.3 min (bands at 6 k-points) to 4.5 min (bands at 9 k-points) on 32 vCPUs (Intel Xeon), summing to 14 min.", "BoltzTraP2, band interpolation and Boltzmann transport (10 atoms, 12 bands, 561 irreducible k-points): 23 s on 4 vCPUs (AMD EPYC).", "BoltzTraP2, band interpolation and search for valleys (10 atoms, 12 bands, 561 irreducible k-points): 20 s on 4 vCPUs (AMD EPYC).", "Together these used 9.5 vCPU-hours."]}}